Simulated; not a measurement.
{"formula": "HgTe", "space_group": "F-43m", "property": "relaxed structure and ground state", "method": {"name": "r²SCAN", "program": "dft", "spin_orbit_shift_from": {"band gap": "r²SCAN+SOC", "formation energy": "r²SCAN+SOC"}, "in_general": "The crystal is relaxed with density functional theory in a plane-wave PAW code, using r²SCAN, a meta-GGA functional, with spin. DFT starts from a learned potential's guess (PET-MAD or PET-OMat) where that lies near the starting structure, and from the starting structure too where the guess goes far. A few collinear magnetic orders are tried wherever a moment survives, and the relaxation keeps the starting symmetry unless such an order lowers it. All this is at 0 K, for perfectly ordered crystals, without zero-point energy, spin–orbit coupling, a Hubbard U or long-range dispersion forces."}, "structure": {"cell": {"a": 6.573}, "sites": [["Hg", "4a", 0, 0, 0], ["Te", "4c", 0.25, 0.25, 0.25]], "relaxed_in": "r²SCAN", "starting_structure": "a measured one from the Crystallography Open Database", "before_relaxation": {"space_group": "F-43m", "cell": {"a": 6.46}, "sites": [["Hg", "4a", 0, 0, 0], ["Te", "4c", 0.25, 0.25, 0.25]]}}, "values": {"volume_Å3_per_atom": 35.49, "density_g_per_cm3": 7.68, "formation_energy_eV_per_atom": -0.2, "cohesive_energy_eV_per_atom": 1.57, "band_gap_eV": 0.0, "formation_energy_with_spin_orbit_eV_per_atom": -0.22, "band_gap_with_spin_orbit_eV": 0.0, "magnetic_order": "none"}, "measured": ["Measured at an unlisted temperature: a = 6.460 Å (Delves and Lewis, Journal of Physics and Chemistry of Solids 24, 549, 1963; COD 1537778). The relaxed volume is 5.3% larger."], "notes_on_the_results": {"notes": ["Relaxed HgTe: space group F-43m, 2 atoms in the primitive cell, 35.49 Å³ per atom, 7.68 g/cm³", "Neighbours: Hg has 4 Te at 2.85 Å [HgTe₄ tetrahedron]. Te has 4 Hg at 2.85 Å.", "Formation energy: −0.200 eV per atom, from solid Hg (space group R-3m) and trigonal Te (space group P3_121).", "Magnetism: no moments. No lower state came from starting with parallel spins.", "Band gap (r²SCAN): none, or under 0.05 eV, as the valence and conduction bands touch or nearly do. The density of states at the Fermi level, averaged over about 0.1 eV, is under 0.02 per eV per atom.", "Band gap in r²SCAN, with spin–orbit coupling: none, as the valence and conduction bands touch. Without it there is none, as they touch. The coupling lowers the density of states at the Fermi level by 0.01 per eV per atom, to 0.00.", "In r²SCAN the coupling lowers the formation energy by 0.020 eV per atom, to −0.220."]}, "run_times": {"this_calculation": ["r²SCAN single point, 4 runs (2 atoms): from 4 s (5×5×5 k-mesh, spin-polarised) to 22 s (9×9×9 k-mesh, spin-polarised, light settings) on 4 vCPUs (Intel Xeon), summing to 59 s.", "r²SCAN relaxation, 2 runs (2 atoms): 16 s (11×11×11 k-mesh, 4 steps) and 30 s (14×14×14 k-mesh, 2 steps) on 4 vCPUs (Intel Xeon).", "r²SCAN single point with band energies, 3 runs (2 atoms, 9×9×9 k-mesh): from 5 s (bands at 108 k-points) to 10 s (bands at 332 k-points) on 4 vCPUs (Intel Xeon), summing to 22 s.", "r²SCAN single point with density of states (2 atoms, 2,000 k-points): 15 s on 4 vCPUs (Intel Xeon).", "r²SCAN+SOC single point with density of states (2 atoms, 2,000 k-points): 56 s on 4 vCPUs (Intel Xeon).", "r²SCAN+SOC single point with band energies (2 atoms, 2,000 k-points, bands at 7 k-points): 14 s on 4 vCPUs (Intel Xeon).", "Together these used 14 vCPU-minutes."]}}